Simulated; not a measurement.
{"formula": "K4MnU3S12", "space_group": "Im-3m", "property": "magnetic ordering temperature, exchange couplings and magnons", "method": {"name": "r²SCAN+rVV10 fit to collinear orders' energies, with a classical Monte Carlo", "program": "The DFT code and UppASD 6.0.2", "known_error": "On insulators in our tests, it came within a quarter of the measured ordering temperature for 8 of 17, and was mostly too high."}, "notes": ["The couplings are from the energies of collinear orders, with the relaxed crystal held. 4 runs were made, in cells of up to 40 atoms. The k-meshes have 18 to 27 points.", "The Curie–Weiss temperature is much rougher than an ordering temperature, and can have the wrong sign where couplings compete.", "With the same couplings, quantum spins S would have mean-field and Curie–Weiss temperatures (S + 1)/S times as large as these classical ones.", "For Cr, Mn, Fe and Ni, r²SCAN's couplings are about 1.2 to 2.2 times too strong (judging by Alaei et al., arXiv:2504.15764). Classical spins order too low, which partly hides that in the temperature.", "The values leave out spin–orbit coupling.", "The remaining notes are on the crystal's structure and ground state.", "The ground state's two gaps alone don't show whether spin–orbit coupling has inverted the bands.", "Without a U, the gap in r²SCAN+rVV10 of a compound with moments on an open d shell can be several times too narrow.", "With spin–orbit coupling a gap in r²SCAN+rVV10 is usually too narrow, unless the bands are inverted, so it needn't be nearer the real one than the gap without.", "r²SCAN+rVV10 can choose the wrong magnetic order, or give one to a crystal that really has none."], "caution": "Some of these results are doubtful; see the notes after them.", "structure": {"cell": {"a": 10.125}, "sites": [["K", "8c", 0.25, 0.25, 0.25], ["Mn", "2a", 0, 0, 0], ["U", "6b", 0, 0.5, 0.5], ["S", "12d", 0.25, 0, 0.5], ["S", "12e", 0.2548, 0, 0]], "relaxed_in": "r²SCAN+rVV10", "starting_structure": "a calculated one from the Alexandria database"}, "values": {"curie_temperature_K": null}, "ground_state": {"method": "r²SCAN+rVV10", "program": "dft", "energy_above_hull_meV_per_atom": 83, "magnetic_order": "ferromagnetic"}, "notes_on_the_results": {"notes": ["The fit is too poor for any of the figures below to be given as a value. Such a misfit comes from couplings of more than two spins, from orbitals that are filled differently in different orders, or from longer couplings than could be fitted.", "They are fitted to E = −Σ J e·e over pairs of unit vectors, so a positive J favours parallel spins. There is 1 coupling, out to 8.8 Å, which takes in those of longer bonds. The fit misses the energies by 14 meV per spin, where those energies span 23 meV per spin. The spins are Mn 5.0 μB, by the orders' net moments.", "The chief couplings in meV, each with the first atom's number of such neighbours: Mn–Mn +1.46 (8 at 8.77 Å).", "All of one atom's couplings add up to: Mn +11.7 meV.", "In the model this order is stable against every small turn, so no spiral, canting or other order lies lower.", "In a classical Monte Carlo (UppASD) it orders at 35 K, against 45 K in mean field. The order's stiffness depends on distant couplings, which stand in for all longer ones, so the Monte Carlo's figure is rough. The Curie–Weiss temperature is +45 K for these classical spins.", "Magnons, by UppASD's linear spin-wave theory without anisotropy: their band is 9.3 meV wide, and the stiffness D of ħω = Dq² is 60 meV Å². That is an exchange stiffness A of 0.23 pJ/m. But the long waves depend too much on distant couplings for that to be given as a value."]}, "run_times": {"this_property": ["r²SCAN+rVV10 single point, 4 runs (40 atoms, spin-polarised): from 16 s (3×3×3 k-mesh) to 35 s (18 k-points) on 16 vCPUs (Intel Xeon), summing to 1.7 min.", "UppASD, classical Heisenberg Monte Carlo temperature scan with the model's ground state and spin waves (1 spin and 4 couplings per cell, supercells of some thousands of spins): 22 s on 16 vCPUs (AMD EPYC).", "Together these used 33 vCPU-minutes."]}}